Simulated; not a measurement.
{"material": "amorphous Si₈₅Al₁₅ oxynitride with 52% N", "nominal_atomic_percent": {"Al": 5.93, "N": 31.43, "O": 29.01, "Si": 33.63}, "how_its_cells_were_made": "The learned potential PET-MAD-S 1.6 cooled 6 melts of about 101 atoms (starting temperature 3700 to 4400 K) at 82 to 97 K/ps, with its pressure corrected to DFT's, to 45% of their starting temperature, and then to 300 K in a few ps. VASP, in r²SCAN+rVV10 without spin, then relaxed each glass's atoms and volume at 0 K. Springs kept the hot anions from pairing. So fast a quench leaves more disorder than a real glass has, and the composition may really crystallise or unmix.", "cell": "Number 2 of 6. One cell's values scatter about the glass's.", "atoms_in_the_cell": {"Al": 6, "N": 32, "O": 29, "Si": 34}, "structure": {"method": "A learned potential's quench, last relaxed in r²SCAN+rVV10 by our DFT code.", "cubic_cell_side_angstrom": 10.618, "positions_angstrom": {"Al": [[4.64, 4.37, 3.08], [7.34, 8.39, 1.57], [2.04, 3.16, 1.11], [4.14, 1.19, 9.63], [6.9, 0.76, 5.59], [1.75, 8.66, 1.25]], "N": [[4.52, 0.4, 2.92], [9.51, 7.8, 7.23], [2.99, 1.16, 0.52], [3.57, 5.77, 2.43], [3.33, 5.48, 7.98], [6.51, 1.82, 4.15], [8.98, 8.0, 9.65], [2.27, 2.53, 2.83], [5.69, 7.57, 1.25], [2.24, 3.87, 10.06], [1.37, 5.02, 3.88], [9.38, 10.28, 8.66], [0.58, 9.66, 0.12], [0.62, 6.04, 9.04], [1.62, 10.46, 2.23], [6.04, 5.35, 7.35], [9.88, 3.85, 9.99], [8.49, 7.05, 2.1], [6.13, 2.07, 6.68], [8.63, 4.32, 2.68], [10.08, 2.87, 4.51], [0.11, 1.58, 6.9], [1.02, 7.29, 2.21], [4.52, 8.17, 3.74], [6.9, 9.22, 7.62], [4.12, 10.28, 8.42], [10.19, 7.05, 4.51], [7.31, 4.11, 5.18], [1.0, 4.76, 1.32], [4.54, 2.87, 8.93], [7.35, 7.22, 5.56], [4.73, 7.65, 6.51]], "O": [[0.34, 0.35, 4.54], [6.14, 0.99, 9.15], [8.53, 5.65, 8.77], [9.91, 9.1, 2.89], [6.82, 9.52, 2.82], [5.78, 9.38, 10.18], [4.89, 7.18, 9.2], [7.44, 5.01, 0.45], [8.82, 1.49, 10.62], [2.77, 1.39, 7.18], [3.27, 8.41, 0.42], [6.01, 9.78, 5.21], [8.38, 9.77, 0.72], [7.36, 3.29, 9.0], [5.0, 2.97, 2.09], [0.63, 1.31, 9.39], [8.92, 5.48, 6.28], [1.41, 9.94, 7.78], [2.32, 7.31, 5.01], [6.82, 1.23, 1.52], [4.67, 3.84, 4.74], [9.43, 0.84, 2.47], [8.6, 0.58, 5.66], [1.96, 2.87, 5.32], [0.89, 5.85, 6.45], [0.56, 1.97, 0.95], [6.08, 5.62, 2.82], [3.18, 9.67, 5.79], [1.73, 3.73, 7.7]], "Si": [[10.0, 7.48, 2.84], [9.97, 1.37, 5.38], [7.23, 5.47, 6.22], [3.64, 8.16, 5.27], [9.63, 9.44, 10.2], [4.88, 6.87, 2.54], [8.55, 8.89, 8.12], [4.81, 6.38, 7.76], [7.7, 5.5, 2.01], [10.16, 2.27, 10.3], [0.18, 0.35, 8.07], [5.98, 3.05, 5.25], [8.65, 3.77, 4.17], [1.82, 5.77, 2.36], [6.28, 8.36, 6.2], [8.3, 0.72, 1.33], [0.76, 4.79, 10.28], [5.4, 9.63, 3.54], [4.79, 8.08, 10.55], [5.77, 10.04, 8.7], [0.04, 10.5, 3.04], [8.22, 4.43, 9.76], [9.68, 6.77, 8.67], [5.75, 1.67, 2.68], [1.36, 0.52, 0.49], [1.2, 3.32, 3.98], [3.31, 3.96, 8.8], [9.06, 7.03, 5.78], [2.92, 10.37, 7.24], [1.6, 2.4, 6.76], [2.98, 0.99, 2.38], [1.06, 6.31, 4.91], [1.64, 5.46, 7.76], [6.11, 2.5, 8.31]]}}, "density": {"method": "The volume that VASP's r²SCAN+rVV10 gave after the learned potential's quench.", "known_error": "It was 4% from the measured density (root mean square) in 45 oxide glasses and dense films.", "g_per_cm3": 2.81}, "thermal_conductivity": {"method": "Calculated by the harmonic theory of Allen and Feldman, in r²SCAN+rVV10 without spin, by our plane-wave PAW DFT code. That relaxed the cell's atoms again at its volume, to 0.003 eV/Å, and found its force constants by perturbation theory, at 500 eV and Γ. They were interpolated to 4×4×4 wavevectors, with the long-ranged forces of the Born charges. A mode's diffusivity sums its couplings to the others by the heat flux, and we gave that sum's delta function a Gaussian's standard deviation of 1.7 meV, which is four spacings of the lower half of the modes. The modes have Bose–Einstein statistics, and the structure is frozen at every temperature. Anharmonicity, the long free paths of sound waves, any electrons' heat and a film's interfaces are left out.", "known_error": "It usually reads low, and it failed its check on films. For about 55 bulk oxide glasses at room temperature, it gave a median 0.8 of the measured value, and 0.65 to 1.1 for eight in ten. About a quarter of those were measured as diffusivities, which we multiplied by our own heat capacities. For 19 oxide and nitride films the median was 0.8 too, but that range was 0.5 to 1.6, and it predicted the changes between one laboratory's films no better than assuming none. In–Zn and In–Ga–Zn oxides read 0.45 to 0.75, and no oxide of Hf or Zr could be checked. Other temperatures are nearly unchecked, and the cold values can be much lower still, as Si₃N₄'s was at 100 K.", "cautions": ["Some of these results are doubtful; see the notes after them."], "at_300_k_w_per_m_k": 1.24, "along_x_y_and_z_at_300_k_w_per_m_k": [1.24, 1.26, 1.22], "by_temperature_w_per_m_k": {"100 K": 0.497, "150 K": 0.769, "200 K": 0.973, "250 K": 1.12, "300 K": 1.24, "400 K": 1.39, "500 K": 1.49, "600 K": 1.55}, "notes_on_the_results": {"cautions": ["In this cell, halving or doubling the Gaussian changes the value at 100 K by 11%."]}}, "dielectric_response": {"method": "Perturbation theory in r²SCAN+rVV10 by our DFT code, on a shifted 2×2×2 mesh, with the ions' part from the harmonic modes at Γ. One soft mode can dominate that part in a cell.", "known_error": "These weren't themselves checked against measurements. In 356 oxide cells both constants were a median 2% above those of a method in VASP, whose static constant erred by about 25% against measured oxides. That one was 1.6 to 1.8 times too high for five of nine films with much La or Zr, and only 0.4 to 0.6 of the four highest measured constants, those of Nb₂O₅, SrTa₂O₆, LaLuO₃ and a bismuth borate.", "electronic_dielectric_constant": 3.26, "static_dielectric_constant": 6.95, "mean_born_charges_e": {"Al": 2.74, "N": -2.24, "O": -1.91, "Si": 3.25}}, "run_times": ["r²SCAN+rVV10 relaxation, perturbation theory with a field and Allen–Feldman sums in our DFT code (101 atoms): 319 s on 16 vCPUs (AMD EPYC)."]}